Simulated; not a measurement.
{"formula": "LiBaPuTe3", "space_group": "Cmcm", "property": "Bader charges", "method": {"name": "r²SCAN+rVV10, with Bader's analysis of the density", "program": "our DFT code", "known_error": "In our tests on over 100 crystals, our DFT code's and VASP's mean charges of an element differed by 0.01 e in the median, and by about 0.3 e at most, in perchlorates, where our DFT code's match a calculation with all the electrons."}, "notes": ["Sites are numbered by element in the order of the structure's list, and are given only where an element's atoms differ by 0.05 e or more.", "A Bader charge is not an oxidation state: in a salt it's usually smaller, and in an alloy it also counts how the atoms share the space.", "Our own script averages the atoms' charges, and gives any maximum of the density on a bond between two like atoms of a non-metal or metalloid to those atoms.", "The values leave out spin–orbit coupling.", "The remaining notes are on the crystal's structure and ground state.", "A partly filled 5f shell has several states in r²SCAN, and a calculation can end in one that is up to 0.1 eV per atom above the lowest, with another gap and another ranking of the magnetic orders.", "With moments on an open 5f shell, the gap in r²SCAN+rVV10 was typically one to two thirds of HSE06's in our tests, both without spin–orbit coupling, which may narrow them.", "With spin–orbit coupling a gap in r²SCAN+rVV10 is usually too narrow, so it needn't be nearer the real one than the gap without.", "r²SCAN+rVV10 can choose the wrong magnetic order, or give one to a crystal that really has none."], "caution": "The crystal's structure or ground state is in some doubt; see the notes after the results.", "values": {"mean_charges_e": {"Li": 0.87, "Ba": 1.43, "Pu": 1.59, "Te": -1.3}, "charges_of_unlike_sites_e": {"Te1": -1.34, "Te2": -1.28}, "mean_basin_volumes_Å3": {"Li": 3.8, "Ba": 29.2, "Pu": 23.2, "Te": 47.4}}, "structure": {"cell": {"a": 4.623, "b": 14.78, "c": 11.613}, "sites": [["Li", "4c", 0, 0.4739, 0.25], ["Ba", "4c", 0, 0.7506, 0.25], ["Pu", "4a", 0, 0, 0], ["Te", "4c", 0, 0.0752, 0.25], ["Te", "8f", 0, 0.3622, 0.0604]], "relaxed_in": "r²SCAN+rVV10", "starting_structure": "a calculated one from the Open Quantum Materials Database"}, "ground_state": {"method": "r²SCAN+rVV10", "program": "our DFT code", "energy_above_hull_meV_per_atom": 0, "magnetic_order": "antiferromagnetic"}, "notes_on_the_results": {"notes": ["The remaining notes are on the crystal's structure and ground state.", "The ground state's moments on plutonium are the spins alone, without the orbital moments that spin–orbit coupling brings. The real moments on plutonium, and their order, may be quite different, or they may vanish.", "In rougher runs, whose k-points may differ, another magnetic order lies only 3.8 meV per Pu above the one that is given, and has a gap in r²SCAN+rVV10 that is about 0.3 eV narrower.", "The ground state's band edges weren't searched for again with spin–orbit coupling, so its gap with that may be too wide."]}, "run_times": {"this_property": ["Our DFT code, r²SCAN+rVV10 single point with Bader charges (24 atoms, 48 k-points, spin-polarised): 1.8 min on 16 vCPUs (Intel Xeon)."]}}